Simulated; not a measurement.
{"formula": "La2IrZn3Ge4", "space_group": "P-4m2", "property": "relaxed structure and formation energy", "method": {"name": "r²SCAN", "program": "dft", "known_error": "On alloys and other crystals with few anions or none in our tests, it missed measured formation enthalpies by 0.05 eV per atom and volumes by 1.5% on average. Its competing phases and elements may have used any of our builds. Put on one zero, their energies agreed within 0.13 meV per atom in nine of ten, but about one magnetic run in fifty ended in another state."}, "notes": ["A learned potential took the relaxation's first steps, and DFT finished it. No distortion of lower symmetry was looked for, except any that an order of spins or orbitals brings, so the crystal may be unstable against one.", "The values with spin–orbit coupling rest on a further run, with no atom moved. All the others leave it out.", "The hull is built from a list of measured and predicted phases of these elements, in the same method. Most of those were relaxed by a learned potential and then loosely by DFT, which in a few left the potential's cell as it was.", "In our tests the cohesive energies of 22 transition metals missed by 0.4 eV per atom on average, and a compound carries its elements' errors in proportion.", "The states at the Fermi level are averaged over about 0.1 eV.", "A label such as Zn1 counts that element's sites, in the structure's order.", "The formation energy is relative to double hcp La, fcc Ir, hcp Zn and diamond Ge.", "Our list of phases has no other structure of this formula, so none was compared."], "values": {"formation_energy_eV_per_atom": -0.559, "energy_above_hull_meV_per_atom": 97, "cohesive_energy_eV_per_atom": 4.05, "band_gap_eV": 0.0, "states_at_fermi_level_per_eV_per_atom": 0.45, "unenhanced_sommerfeld_coefficient_mJ_per_K2_per_mol_of_atoms": 1.06, "density_g_per_cm3": 8.19, "volume_Å3_per_atom": 19.41, "magnetic_order": "none", "formation_energy_with_spin_orbit_eV_per_atom": -0.557, "band_gap_with_spin_orbit_eV": 0.0, "states_at_fermi_level_with_spin_orbit_per_eV_per_atom": 0.46, "dimensions_of_bonding": 3, "is_polar": false, "nearest_neighbours_Å": {"Zn–Ge": 2.48, "Ir–Ge": 2.53, "La–Ge": 3.31}, "neighbours": {"La": "8 Ge (4 at 3.31 and 4 at 3.40 Å), 6 Zn (4 at 3.32 and 2 at 3.33 Å) and 2 Ir at 3.33 Å [1 more Ge at 3.81 Å]", "Ir": "4 Ge at 2.53 Å, 4 Zn at 3.07 Å and 4 La at 3.33 Å", "Zn1": "4 Ge at 2.53 Å, 4 Ir at 3.07 Å and 4 La at 3.33 Å", "Zn2": "5 Ge (1 at 2.48 and 4 at 2.56 Å) and 4 La at 3.32 Å", "Ge1 and Ge2": "4 Zn at 2.56 Å, 4 Ge at 3.07 Å and 4 La at 3.40 Å [distorted cuboctahedron]", "Ge3": "3 Zn (1 at 2.48 and 2 at 2.53 Å), 2 Ir at 2.53 Å and 4 La at 3.31 Å [1 more La at 3.81 Å]"}, "lowest_mixture_of_other_formulas": [{"formula": "La2Zn6Ge3", "space_group": "P-62m", "share_of_atoms": 0.4, "formation_energy_eV_per_atom": -0.513, "structure_is_from": "the Materials Project"}, {"formula": "LaIrGe3", "space_group": "I4mm", "share_of_atoms": 0.273, "formation_energy_eV_per_atom": -0.774, "structure_is_from": "the Materials Project"}, {"formula": "LaIrZnGe2", "space_group": "P4/nmm", "share_of_atoms": 0.227, "formation_energy_eV_per_atom": -0.752, "structure_is_from": "our own calculations"}, {"formula": "La3Zn4Ge4", "space_group": "Immm", "share_of_atoms": 0.1, "formation_energy_eV_per_atom": -0.694, "structure_is_from": "OQMD"}], "energy_above_that_mixture_meV_per_atom": 97}, "structure": {"cell": {"a": 4.349, "c": 10.264}, "sites": [["La", "2g", 0, 0.5, 0.2453], ["Ir", "1a", 0, 0, 0], ["Zn", "1b", 0.5, 0.5, 0], ["Zn", "2g", 0, 0.5, 0.6325], ["Ge", "1c", 0.5, 0.5, 0.5], ["Ge", "1d", 0, 0, 0.5], ["Ge", "2g", 0, 0.5, 0.8745]], "relaxed_in": "r²SCAN", "before_relaxation": {"source": "a calculated one from the Alexandria database", "space_group": "P-4m2", "cell": {"a": 4.362, "c": 10.408}, "sites": [["La", "2g", 0, 0.5, 0.2437], ["Ir", "1a", 0, 0, 0], ["Zn", "1b", 0.5, 0.5, 0], ["Zn", "2g", 0, 0.5, 0.6349], ["Ge", "1c", 0.5, 0.5, 0.5], ["Ge", "1d", 0, 0, 0.5], ["Ge", "2g", 0, 0.5, 0.8742]]}}, "notes_on_the_results": {"notes": ["No lower state came from starting with parallel or opposed spins."]}, "run_times": {"relaxation_and_ground_state": ["The learned potential PET-MAD, first guess at the structure, which DFT may not use (10 atoms): 17 s on 4 vCPUs (AMD EPYC).", "r²SCAN single point, 9 runs (10 atoms): from 13 s (196 k-points, light settings) to 57 s (432 k-points) on 4 vCPUs (Intel Xeon), summing to 4.7 min.", "r²SCAN single point, 3 runs (20 atoms, spin-polarised, light settings): from 17 s (100 k-points) to 23 s (128 k-points) on 16 vCPUs (Intel Xeon), summing to 57 s.", "r²SCAN relaxation (10 atoms, 196 k-points, 5 steps): 42 s on 4 vCPUs (Intel Xeon).", "r²SCAN relaxation (10 atoms, 432 k-points, 5 steps): 30 s on 16 vCPUs (Intel Xeon).", "r²SCAN single point with band energies (10 atoms, 256 k-points, bands at 115 k-points): 18 s on 16 vCPUs (Intel Xeon).", "r²SCAN single point with density of states (10 atoms, 147 k-points, 1,176-point k-mesh for the density of states): 10 s on 16 vCPUs (AMD EPYC).", "r²SCAN+SOC single point with density of states (10 atoms, 147 k-points, 1,176-point k-mesh for the density of states): 69 s on 16 vCPUs (Intel Xeon).", "Together these used 72 vCPU-minutes."]}}